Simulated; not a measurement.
{"formula": "BaMo3As3", "space_group": "P6_3/m", "property": "relaxed structure and formation energy", "method": {"name": "r²SCAN", "program": "dft", "known_error": "On compounds other than oxides and halides in our tests, it missed measured formation enthalpies by 0.06 eV per atom and volumes by 1.6% on average. Its competing phases and elements may have used any of our builds. Put on one zero, their energies agreed within 0.13 meV per atom in nine of ten, but about one magnetic run in fifty ended in another state."}, "notes": ["A learned potential took the relaxation's first steps, and DFT finished it. No distortion of lower symmetry was looked for, except any that an order of spins or orbitals brings, so the crystal may be unstable against one.", "The hull is built from a list of measured and predicted phases of these elements, in the same method. Most of those were relaxed by a learned potential and then loosely by DFT, which in a few left the potential's cell as it was.", "In our tests the cohesive energies of 22 transition metals missed by 0.4 eV per atom on average, and a compound carries its elements' errors in proportion.", "The states at the Fermi level are averaged over about 0.1 eV.", "The formation energy is relative to bcc Ba, bcc Mo and black As (not its usual form).", "Our list of phases has no other structure of this formula, so none was compared."], "structure": {"cell": {"a": 9.146, "c": 4.445}, "sites": [["Ba", "2c", "1/3", "2/3", 0.25], ["Mo", "6h", 0.0409, 0.1908, 0.25], ["As", "6h", 0.3639, 0.2877, 0.25]], "relaxed_in": "r²SCAN", "before_relaxation": {"source": "a guess, made by putting other elements into another crystal's structure, and relaxing or resizing it with learned potentials", "space_group": "P6_3/m", "cell": {"a": 9.054, "c": 4.488}, "sites": [["Ba", "2c", "1/3", "2/3", 0.25], ["Mo", "6h", 0.0369, 0.1892, 0.25], ["As", "6h", 0.3628, 0.2921, 0.25]]}}, "values": {"formation_energy_eV_per_atom": -0.566, "energy_above_hull_meV_per_atom": 31, "cohesive_energy_eV_per_atom": 4.5, "band_gap_eV": 0.0, "states_at_fermi_level_per_eV_per_atom": 0.61, "unenhanced_sommerfeld_coefficient_mJ_per_K2_per_mol_of_atoms": 1.43, "density_g_per_cm3": 6.7, "volume_Å3_per_atom": 23.0, "magnetic_order": "none", "dimensions_of_bonding": 3, "is_polar": false, "nearest_neighbours_Å": {"Mo–As": 2.63, "Ba–As": 3.41}, "neighbours": {"Ba": "9 As (6 at 3.41 and 3 at 3.61 Å)", "Mo": "4 As (1 at 2.63, 1 at 2.64 and 2 at 2.65 Å) and 6 Mo (4 at 2.73 and 2 at 2.76 Å)", "As": "4 Mo (1 at 2.63, 1 at 2.64 and 2 at 2.65 Å) and 3 Ba (2 at 3.41 and 1 at 3.61 Å)"}, "shortest_distances_of_other_pairs_Å": {"Ba–Mo": 3.8}, "lowest_mixture_of_other_formulas": [{"formula": "Mo5As4", "space_group": "I4/m", "share_of_atoms": 0.498, "formation_energy_eV_per_atom": -0.315, "structure_is_from": "the Materials Project"}, {"formula": "Ba2Mo3As3", "space_group": "P-6m2", "share_of_atoms": 0.406, "formation_energy_eV_per_atom": -0.798, "structure_is_by_analogy": true}, {"formula": "Ba3As4", "space_group": "Fdd2", "share_of_atoms": 0.097, "formation_energy_eV_per_atom": -1.203, "structure_is_by_analogy": true}], "energy_above_that_mixture_meV_per_atom": 31}, "notes_on_the_results": {"notes": ["Through its 9 As, Ba shares faces with 2 Ba and 3 Mo, edges with 6 Ba and 6 Mo, and corners with 15 Mo. Through its 4 As, Mo shares a face with 1 Ba, edges with 2 Ba and 4 Mo, and corners with 5 Ba and 4 Mo (Mo–As–Mo 63 to 114°).", "The relaxed crystal is itself among the listed phases, one built by analogy with a form of BaTc₃As₃.", "No lower state came from starting with parallel or opposed spins."]}, "run_times": {"relaxation_and_ground_state": ["The learned potential PET-MAD, first guess at the structure, which DFT may not use (14 atoms): 11 s on 4 vCPUs (Intel Xeon).", "r²SCAN single point, 6 runs (14 atoms): from 24 s (128 k-points, light settings) to 60 s (128 k-points, spin-polarised, light settings) on 4 vCPUs (Intel Xeon), summing to 3.8 min.", "r²SCAN single point, 5 runs: from 10 s (14 atoms, 396 k-points) to 59 s (14 atoms, 128 k-points, spin-polarised, light settings) on 16 vCPUs, summing to 2.5 min.", "r²SCAN relaxation (14 atoms, 144 k-points, 5 steps): 12 s on 16 vCPUs (Intel Xeon).", "r²SCAN single point with band energies (14 atoms, 225 k-points, bands at 104 k-points): 28 s on 16 vCPUs (Intel Xeon).", "Together these used 66 vCPU-minutes."]}}